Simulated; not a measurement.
{"formula": "HfGeO4", "space_group": "I4_1/a", "property": "point defect", "of": {"defect": "Ge vacancy"}, "method": {"name": "r²SCAN supercell at one k-point, searched from several starting structures in PBEsol, corrected for its size, and set against HSE06's band edges", "program": "VASP 6.6.1, with our DFT code for the band edges and the permittivity, and pydefect 0.10.1 for the correction"}, "notes": ["Charges from +4 to −4 were calculated, in a supercell of 96 atoms whose images lie 9.7 Å apart. There, at one mean-value k-point, away from Γ, VASP relaxed 64 defect structures with PBEsol, and then, with r²SCAN, the best at each charge that the defect held. A relaxation stops, often at its first step in the second functional, once it is predicted to gain under 4 meV more in the first or 8 meV in the second, and that gain is counted. One that runs out of steps may have up to 50 meV left. The size correction (after Kumagai and Oba) uses a static permittivity of 13.9 to 17.3 by axis.", "Only the nearest neighbours are listed, so longer bonds may be left out.", "The remaining notes are on the crystal's structure and ground state.", "The gap in r²SCAN is typically 20 to 30% too narrow, by our tests."], "caution": "Some of these results are doubtful; see the notes after them.", "values": {"stable_charges": null, "transition_levels": null, "formation_energy_with_fermi_level_at_valence_band_top_eV": null, "formation_energy_with_fermi_level_in_mid_gap_eV": null}, "structure": {"origin_choice": 2, "cell": {"a": 4.854, "c": 10.52}, "sites": [["Hf", "4a", 0, 0.25, 0.125], ["Ge", "4b", 0, 0.25, 0.625], ["O", "16f", 0.1725, 0.0183, 0.2933]], "relaxed_in": "r²SCAN", "starting_structure": "a measured one from the Crystallography Open Database"}, "ground_state": {"method": "r²SCAN", "program": "our DFT code", "energy_above_hull_meV_per_atom": 0, "magnetic_order": "none"}, "notes_on_the_results": {"notes": ["The band edges are HSE06's, by our DFT code, 6.2 eV apart. Aligned by the mean electrostatic potential, HSE06's valence-band top lies 0.79 eV below r²SCAN's, and its conduction-band bottom 0.44 eV above r²SCAN's, whose gap is 4.99 eV with the supercell's settings. These values leave out spin–orbit coupling, which hardly changes the ground state's gap. Unless it is said below, a deep level stays put while those edges move, so its depth changes by that edge's shift.", "The defect's levels aren't settled, since at a charge of +2 a run didn't finish or didn't settle.", "The study goes on without counting those runs of the defect, so none of the numbers below is settled. That leaves no calculated state at a charge of +2, though one there may be stable. It may lie far lower, so any formation energy below may be far too high, and any charge beyond those that were calculated is a guess. As the Fermi level rises through the gap, the defect's charge goes from +4 to +3, then +1, then 0, then −1, then −2, then −4. (+4/+3) lies 0.10 eV above the valence-band top and 6.12 eV below the conduction-band bottom. (+3/+1) isn't settled: at a charge of +2, a state that holds its electron may be missing. Whatever that state's energy, the charges +3 and +1 cross 0.94 eV above the valence-band top and 5.27 eV below the conduction-band bottom. The charge of +1 may not be stable at all, since the state at a charge of +2 may lie lower. (+1/0) lies 1.99 eV above the valence-band top and 4.22 eV below the conduction-band bottom. (0/−1) lies 2.17 eV above the valence-band top and 4.05 eV below the conduction-band bottom. (−1/−2) lies 2.20 eV above the valence-band top and 4.02 eV below the conduction-band bottom. (−2/−4) lies 2.38 eV above the valence-band top and 3.83 eV below the conduction-band bottom. It takes more than one electron at once (negative U), and there the charge −3 lies 0.21 eV higher. But one of the defect's orbitals is on the border between those that move with their band edge and those that don't, which leaves its level (+4/+3) unsettled.", "At a charge of −4, its 4 nearest O (at first 1.77 Å away) move about 0.25 Å outwards. At a charge of −2, one O atom nearby moves 1.1 Å, and then has 1 O at 1.45 Å. At a charge of −1, with one unpaired electron and 88% of the atoms' spin on two O, one O atom nearby moves 1.1 Å, and then has 1 O at 1.34 Å. At a charge of 0, one O atom nearby moves 2.0 Å, into the empty site, and then has 2 O at 1.45 Å. At a charge of +1, with one unpaired electron and 74% of the atoms' spin on two O, one O atom nearby moves 2.0 Å, into the empty site, and then has 2 O at 1.41 Å.", "Formation energy, not settled: 3.44 eV with the Fermi level in mid-gap (2.78 eV at the valence-band top and −8.98 eV at the conduction-band bottom), under the conditions of growth that favour the defect most, with a chemical potential, counted from the element at 0 K, of −3.36 eV for Ge, in equilibrium with O₂ gas at 1000 K and 1 bar and solid HfO₂ from the Materials Project. Under the conditions that favour it least, it costs 3.36 eV more. Where the energy is below zero, the defect would form until it had moved the Fermi level.", "At a charge of −2 the defect can capture an electron from the conduction-band bottom, which frees 3.62 eV. Its luminescence isn't settled, since its levels aren't, so these numbers are only for information. The atoms then move, by 9.6 amu^½ Å in mass-weighted distance, and give 3.57 eV to phonons, so the emission peaks at 0.05 eV. Of that relaxation, 0.26 eV is the correction for the cell's size, mostly for the ions' polarisation beyond it. The motion and its forces are only those within the cell. By the forces that set off that motion, the phonons' mean energy is 35 meV, and so the Huang–Rhys factor is 103. That makes the band 0.83 eV wide at half its height in the cold, and 1.08 eV at 300 K. The two states' parabolas cross 0.00 eV up, which is the classical barrier to capture without light. Any error in HSE06's gap passes into these energies. This capture is at the level (−2/−3), 2.59 eV above the valence-band top and 3.62 eV below the conduction-band bottom. That isn't among the levels above, since the state at a charge of −3 misses being stable by 0.21 eV where it comes nearest. In that state, with one unpaired electron and 75% of the atoms' spin on one O, its 4 nearest O (at first 1.77 Å away) move about 0.2 Å outwards.", "At a charge of −2 or above, the vacancy's holes can bond the anions around it in many ways. So further starting structures brought those anions together, or moved one towards the empty site. The most promising new structures, if any, were also relaxed in r²SCAN, and count where it finds them clearly lower. A still lower one isn't ruled out. That near the valence-band top, and at so high a charge, (+4/+3) may not lie in the gap at all, given the error of the correction for the cell's size."], "on_the_method": {"known_error": "This sort of defect wasn't checked systematically, but donors' levels deeper than 0.1 eV were 0.4 eV from measured ones on average, and anion vacancies' 0.6 eV; formation energies were 0.5 eV off for Schottky and Frenkel pairs, nearly all in halides, and a like calculation of neutral oxygen vacancies was 0.8 eV off."}}, "run_times": {"this_property": ["Our DFT code, r²SCAN single point (12 atoms, 75 k-points): 5 s on 4 vCPUs (Intel Xeon 6975P-C).", "Our DFT code, HSE06 single point with band energies (12 atoms, 4×4×4 k-mesh, bands at 2 k-points): 31 s on 16 vCPUs (AMD EPYC).", "Our DFT code, r²SCAN single point with band energies (12 atoms, 147 k-points, bands at 4 k-points): 5 s on 4 vCPUs (Intel Xeon 6975P-C).", "Our DFT code, r²SCAN DFPT Γ-point phonons, permittivity and Born charges with their ground state (12 atoms, 75 k-points, further k-points of its own for the field's response): 48 s on 4 vCPUs (Intel Xeon 6975P-C).", "pydefect, finite-size charge corrections, 63 runs: 2 to 4 s each on 4 vCPUs, summing to 2.6 min.", "Its runs, timed or not, include those on the perfect crystal, and any on an element, but not those behind its hull of competing phases."]}}